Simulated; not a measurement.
{"formula": "Cm5Ru2O12", "space_group": "C2/m", "property": "relaxed structure and formation energy", "method": {"name": "r²SCAN", "program": "dft", "known_error": "On compounds of Pa to Cm in our tests, with or without rVV10, it missed over 50 measured formation enthalpies by 0.07 to 0.08 eV per atom and 147 volumes by 2.2% on average."}, "notes": ["DFT took every step of the relaxation. No distortion of lower symmetry was looked for, except any that an order of spins or orbitals brings, so the crystal may be unstable against one.", "The values with spin–orbit coupling rest on a further run, with no atom moved and the spins started along c. All the others leave it out. With Pa to Cm we haven't tested the coupling's effect on the formation energy against measurement, and it can differ much between functionals and between programs.", "The hull is built from a list of measured and predicted phases of these elements, in the same method. Most of those were relaxed by a learned potential and then loosely by DFT, which in a few left the potential's cell as it was.", "In our tests the cohesive energies of 22 transition metals missed by 0.4 eV per atom on average, and a compound carries its elements' errors in proportion.", "In our tests the cohesive energies of Th to Cm missed by up to 1 eV per atom.", "The density takes Cm's mass number as 247.", "A label such as Cm1 counts that element's sites, in the structure's order.", "Our list of phases has no other structure of this formula, so none was compared.", "Nearly all the compounds of Cm from which the hull is built are copies of like elements' compounds, so a missing competing phase is likelier than usual.", "Curium has no stable isotope, so this crystal is radioactive.", "Its gap is called direct or indirect in the zone of the magnetic cell, which is twice as large as the crystal's primitive cell and folds its bands.", "Its band edges weren't searched for again with spin–orbit coupling, so its gap with that may be too wide. Its two gaps alone don't show whether spin–orbit coupling has inverted the bands.", "With spin–orbit coupling a gap in r²SCAN is usually too narrow, unless the bands are inverted, so it needn't be nearer the real one than the gap without.", "The magnetic orders were compared without spin–orbit coupling, which is strong on Ru, and can change which is lowest.", "r²SCAN can choose the wrong magnetic order, or give one to a crystal that really has none."], "caution": "Some of these results are doubtful; see the notes after them.", "values": {"formation_energy_eV_per_atom": -2.798, "energy_above_hull_meV_per_atom": 0, "cohesive_energy_eV_per_atom": 6.25, "band_gap_eV": 0.78, "gap_is_direct": true, "least_direct_gap_eV": 0.78, "density_g_per_cm3": 10.09, "volume_Å3_per_atom": 14.11, "magnetic_order": "antiferromagnetic", "kind_of_order_is_decided_in_this_method": true, "net_moment_μB_per_formula_unit": 0.0, "formation_energy_with_spin_orbit_eV_per_atom": -2.784, "band_gap_with_spin_orbit_eV": 0.47, "dimensions_of_bonding": 3, "is_polar": false, "nearest_neighbours_Å": {"Ru–O": 1.94, "Cm–O": 2.34}, "neighbours": {"Cm1": "6 O (2 at 2.36 and 4 at 2.38 Å) [CmO₆ octahedron, angles 77 to 103°]", "Cm2 and Cm3": "7 O at 2.34 to 2.48 Å", "Ru": "6 O (2 at 1.94, 2 at 1.98 and 2 at 2.04 Å) [RuO₆ octahedron, angles 81 to 94°]", "O1": "2 Ru at 1.98 Å (89° apart) and 1 Cm at 2.36 Å", "O2": "2 Ru at 2.04 Å (99° apart) and 2 Cm at 2.40 and 2.42 Å", "O3": "4 Cm at 2.35 to 2.38 Å", "O4": "1 Ru at 1.94 Å and 3 Cm (1 at 2.34, 1 at 2.47 and 1 at 2.48 Å)"}, "shortest_distances_of_other_pairs_Å": {"Ru–Ru": 2.78, "Cm–Ru": 3.41, "Cm–Cm": 3.6}, "lowest_mixture_of_other_formulas": [{"formula": "Cm3RuO7", "space_group": "Pna2_1", "share_of_atoms": 0.91, "formation_energy_eV_per_atom": -2.832, "structure_is_by_analogy": true}, {"formula": "Cm2Ru2O7", "space_group": "Fd-3m", "share_of_atoms": 0.083, "formation_energy_eV_per_atom": -2.281, "structure_is_by_analogy": true}, {"formula": "Ru", "share_of_atoms": 0.007}], "energy_above_that_mixture_meV_per_atom": -32}, "structure": {"cell": {"a": 12.641, "b": 5.897, "c": 7.537, "beta": 107.41}, "sites": [["Cm", "2a", 0, 0, 0], ["Cm", "4i", 0.3061, 0, 0.1429], ["Cm", "4i", 0.3091, 0, 0.6671], ["Ru", "4h", 0, 0.2357, 0.5], ["O", "4i", 0.0005, 0, 0.6877], ["O", "4i", 0.5, 0, 0.3246], ["O", "8j", 0.1547, 0.2513, 0.0769], ["O", "8j", 0.1606, 0.2546, 0.58]], "relaxed_in": "r²SCAN", "before_relaxation": {"source": "a guess, made by putting other elements into another crystal's structure, with its cell estimated from like compounds, by learned potentials and a fit to DFT's volumes", "space_group": "C2/m", "cell": {"a": 12.761, "b": 5.653, "c": 7.77, "beta": 107.95}, "sites": [["Cm", "2a", 0, 0, 0], ["Cm", "4i", 0.305, 0, 0.1414], ["Cm", "4i", 0.3099, 0, 0.6698], ["Ru", "4h", 0, 0.2348, 0.5], ["O", "4i", 0.0003, 0, 0.6887], ["O", "4i", 0.4997, 0, 0.3236], ["O", "8j", 0.1542, 0.2507, 0.0763], ["O", "8j", 0.1609, 0.2566, 0.5806]]}}, "notes_on_the_results": {"notes": ["Through its 6 O, Cm1 shares edges with 2 Cm, and corners with 8 Cm (Cm–O–Cm 122 to 123°) and 4 Ru. Through its 7 O, Cm2 shares edges with 7 Cm and 2 Ru, and corners with 3 Cm. Through its 7 O, Cm3 shares edges with 6 Cm and 2 Ru, and corners with 3 Cm and 2 Ru. Through its 6 O, Ru shares edges with 4 Cm and 2 Ru, and corners with 4 Cm.", "The formation energy is relative to antiferromagnetic distorted double hcp Cm, hcp Ru and O₂ molecules.", "The relaxed crystal is itself among the listed phases, one built by analogy with a form of Pr₅Ru₂O₁₂.", "Without a U, the gap in r²SCAN of a compound with moments on an open d shell can be several times too narrow."]}, "run_times": {"relaxation_and_ground_state": ["r²SCAN single point, 20 runs (19 atoms, spin-polarised): from 56 s to 2.6 min (both of those: 48 k-points, light settings) on 4 vCPUs, summing to 33 min.", "r²SCAN single point, 36 runs (spin-polarised): from 19 s (38 atoms, 24 k-points, light settings) to 2.4 min (38 atoms, 100 k-points) on 16 vCPUs, summing to 27 min.", "r²SCAN relaxation, 3 runs (spin-polarised): from 92 s (19 atoms, 72 k-points, 6 steps) to 7.2 min (38 atoms, 36 k-points, 6 steps) on 16 vCPUs (Intel Xeon), summing to 12 min.", "r²SCAN single point with band energies, 3 runs (38 atoms, spin-polarised): from 2.2 min (24 k-points, bands at 10 k-points) to 9.8 min (100 k-points, bands at 97 k-points) on 16 vCPUs (Intel Xeon), summing to 18 min.", "r²SCAN+SOC single point with band energies (38 atoms, 24 k-points, bands at 10 k-points): 34 min on 16 vCPUs (Intel Xeon).", "Together these used 27 vCPU-hours."]}}